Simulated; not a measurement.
{"formula": "CsOsCl6", "space_group": "R-3m", "property": "effective masses", "method": {"name": "r²SCAN+rVV10 without spin–orbit coupling or phonons, as the bare bands' conductivity masses, averaged over each edge's carriers at 300 K", "program": "The DFT code and BoltzTraP2 26.3.1"}, "notes": ["A carrier's mass is the harmonic mean over directions.", "The distance to the next band is the least at one k-point, among the states within 0.1 eV of the edge.", "Spin–orbit coupling on its heavy atoms can change the masses markedly.", "The moments are held in their order, which a real crystal may have lost at 300 K. Another order, even of nearly the same energy, can halve or double a heavy mass.", "Values are capped at 50 mₑ. A heavier mass is only rough, and the interpolation's noise can make it far too light.", "The remaining notes are on the crystal's structure and ground state.", "Without a U, the gap in r²SCAN+rVV10 of a compound with moments on an open d shell can be several times too narrow.", "With spin–orbit coupling a gap in r²SCAN+rVV10 is usually too narrow, so it needn't be nearer the real one than the gap without.", "The magnetic orders were compared without spin–orbit coupling, which is strong on Os, and can change which is lowest.", "r²SCAN+rVV10 can choose the wrong magnetic order, or give one to a crystal that really has none."], "caution": "Some of these results are doubtful; see the notes after them.", "structure": {"cell": {"a": 9.516, "c": 8.663}, "sites": [["Cs", "3a", 0, 0, 0], ["Os", "3b", 0, 0, 0.5], ["Cl", "18h", 0.1141, 0.8859, 0.6542]], "relaxed_in": "r²SCAN+rVV10", "starting_structure": "a calculated one, made by putting other elements into a structure from the Materials Project or the Crystallography Open Database and relaxing it with the learned potential PET-OMat"}, "values": {"electron_mass_mₑ": "over 50", "electron_masses_by_direction_mₑ": {"in the ab plane": "over 50", "along c": "over 50"}, "electron_density_of_states_mass_mₑ": 25, "effective_density_of_conduction_states_at_300_K_per_cm3": 3.1e+21, "distance_to_the_next_conduction_band_of_its_spin_eV": 0.02, "hole_mass_mₑ": 9.4, "hole_masses_by_direction_mₑ": {"in the ab plane": 7.3, "along c": 21}, "hole_density_of_states_mass_mₑ": 16, "effective_density_of_valence_states_at_300_K_per_cm3": 1.7e+21, "distance_to_the_next_valence_band_of_its_spin_eV": 0.0}, "ground_state": {"method": "r²SCAN+rVV10", "program": "dft", "energy_above_hull_meV_per_atom": 24, "magnetic_order": "antiferromagnetic"}, "notes_on_the_results": {"notes": ["Electrons: 57 mₑ in the ab plane and 67 along c, with a harmonic mean of 60. Their density-of-states mass, with all bands and valleys, is 24.7 mₑ. At the edge's own wavevector, the next band of its spin lies 0.08 eV higher. Among the states within 0.1 eV of the edge, that vertical distance falls to about 0.02 eV.", "The magnetic cell is twice as large as the crystal's primitive cell. That folds the bands, so the next band can be the same one, brought from another wavevector.", "The remaining notes are on the crystal's structure and ground state.", "The crystal lies 24 meV per atom above another structure of this formula, one from OQMD in space group C2/c."], "on_the_method": {"known_error": "We have no test on magnets or on bands as narrow as its electrons' and holes', whose masses depend strongly on the functional, and whose real carriers often hop as small polarons."}}, "run_times": {"this_property": ["r²SCAN+rVV10 single point with band energies, 5 runs (16 atoms, 80 k-points, spin-polarised): from 12 s (bands at 26 k-points) to 80 s (bands at 320 k-points) on 16 vCPUs (AMD EPYC), summing to 3.7 min.", "BoltzTraP2, band interpolation and Boltzmann transport (16 atoms, 16 bands, 222 irreducible k-points): 6 s on 4 vCPUs (Intel Xeon).", "Together these used 59 vCPU-minutes."]}}